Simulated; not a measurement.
{"formula": "ScHfTi", "space_group": "P-6m2", "property": "relaxed structure and formation energy", "method": {"name": "r²SCAN", "program": "dft", "known_error": "On alloys and other crystals with few anions or none in our tests, it missed measured formation enthalpies by 0.05 eV per atom and volumes by 1.5% on average. Its competing phases and elements may have used any of our builds. Put on one zero, their energies agreed within 0.13 meV per atom in nine of ten, but about one magnetic run in fifty ended in another state."}, "notes": ["A learned potential took the relaxation's first steps, and DFT finished it. No distortion of lower symmetry was looked for, except any that an order of spins or orbitals brings, so the crystal may be unstable against one.", "The values with spin–orbit coupling rest on a further run, with no atom moved and the spins started along c. All the others leave it out.", "The hull is built from a list of measured and predicted phases of these elements, in the same method. Most of those were relaxed by a learned potential and then loosely by DFT, which in a few left the potential's cell as it was.", "In our tests the cohesive energies of 22 transition metals missed by 0.4 eV per atom on average, and a compound carries its elements' errors in proportion.", "The states at the Fermi level are averaged over about 0.1 eV.", "The formation energy is relative to hcp Sc (ferromagnetic in r²SCAN, unlike the real metal; the moments lower that metal by about 40 meV per Sc atom), hcp Hf and ω-Ti (lower in r²SCAN than its usual form).", "Our list of phases has no other structure of this formula, so none was compared.", "r²SCAN can give a metal moments that are too large, or that the real one lacks, and can choose the wrong order."], "structure": {"cell": {"a": 4.854, "c": 3.07}, "sites": [["Sc", "1a", 0, 0, 0], ["Hf", "1d", "1/3", "2/3", 0.5], ["Ti", "1e", "2/3", "1/3", 0]], "relaxed_in": "r²SCAN", "before_relaxation": {"source": "a calculated one from the Alexandria database", "space_group": "P-6m2", "cell": {"a": 4.825, "c": 3.087}, "sites": [["Sc", "1a", 0, 0, 0], ["Hf", "1d", "1/3", "2/3", 0.5], ["Ti", "1e", "2/3", "1/3", 0]]}}, "values": {"formation_energy_eV_per_atom": 0.058, "energy_above_hull_meV_per_atom": 68, "cohesive_energy_eV_per_atom": 4.97, "band_gap_eV": 0.0, "states_at_fermi_level_per_eV_per_atom": 0.83, "unenhanced_sommerfeld_coefficient_mJ_per_K2_per_mol_of_atoms": 1.96, "density_g_per_cm3": 7.19, "volume_Å3_per_atom": 20.88, "magnetic_order": "ferromagnetic", "kind_of_order_is_decided_in_this_method": true, "net_moment_μB_per_formula_unit": 0.57, "formation_energy_with_spin_orbit_eV_per_atom": 0.055, "band_gap_with_spin_orbit_eV": 0.0, "states_at_fermi_level_with_spin_orbit_per_eV_per_atom": 0.81, "dimensions_of_bonding": 3, "is_polar": false, "nearest_neighbours_Å": {"Sc–Ti": 2.8, "Hf–Hf": 3.07}, "neighbours": {"Sc": "3 Ti at 2.80 Å, 2 Sc at 3.07 Å and 6 Hf at 3.20 Å", "Hf": "2 Hf at 3.07 Å, 6 Sc at 3.20 Å and 6 Ti at 3.20 Å", "Ti": "3 Sc at 2.80 Å, 2 Ti at 3.07 Å and 6 Hf at 3.20 Å"}, "lowest_mixture_of_other_formulas": [{"formula": "HfTi2", "space_group": "P6/mmm", "share_of_atoms": 0.5, "formation_energy_eV_per_atom": -0.017, "structure_is_from": "OQMD"}, {"formula": "Sc", "share_of_atoms": 0.3}, {"formula": "ScHf5", "space_group": "P-62m", "share_of_atoms": 0.2, "formation_energy_eV_per_atom": -0.006, "structure_is_from": "the Materials Project"}], "energy_above_that_mixture_meV_per_atom": 68}, "run_times": {"relaxation_and_ground_state": ["The learned potential PET-MAD, first guess at the structure, which DFT may not use (3 atoms): 10 s on 4 vCPUs (AMD EPYC).", "r²SCAN single point, 5 runs: from 6 s (3 atoms, 768 k-points, light settings) to 46 s (12 atoms, 192 k-points, spin-polarised, light settings) on 4 vCPUs (Intel Xeon), summing to 1.9 min.", "r²SCAN single point, 3 runs (spin-polarised): from 31 s (6 atoms, 2,352 k-points) to 2.0 min (12 atoms, 1,176 k-points) on 16 vCPUs, summing to 3.4 min.", "r²SCAN relaxation (3 atoms, 768 k-points, spin-polarised, 5 steps): 30 s on 4 vCPUs (Intel Xeon).", "r²SCAN relaxation, 4 runs (spin-polarised): from 28 s (3 atoms, 4,312 k-points, 5 steps) to 1.7 min (12 atoms, 1,176 k-points, 4 steps) on 16 vCPUs, summing to 3.1 min.", "r²SCAN single point, 2 runs (6 atoms, 384 k-points, spin-polarised, light settings): 82 to 83 s each on 4 vCPUs (Intel Xeon).", "r²SCAN single point with band energies (3 atoms, 4,704 k-points, bands at 282 k-points, spin-polarised): 29 s on 16 vCPUs (Intel Xeon).", "r²SCAN single point with density of states (3 atoms, 2,736 k-points, spin-polarised): 46 s on 4 vCPUs (Intel Xeon).", "r²SCAN+SOC single point with density of states (3 atoms, 2,736 k-points): 34 s on 16 vCPUs (Intel Xeon).", "Together these used 2.4 vCPU-hours."]}}